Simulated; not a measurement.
{"material": "amorphous SiO₂/largely crystalline HfO₂ with an oxide layer of 50% La and 50% Tm", "family": "dipole layers between amorphous silica and largely crystalline hafnia", "design": {"dopant": "La", "codopant": "Tm", "share": 50}, "added_cations_1e14_per_cm2": {"La": 3.63, "Tm": 3.63}, "method": "Learned potentials made this structure. NEP89 quenched the two films, and PET-MAD relaxed them, and then, with every mass set to 25 u, melted the middle of the stack at 5000 K, held it at 3200 K for 4.5 ps, cooled it to 1400 K in 9 ps and then to 100 K, and relaxed it. r²SCAN in our DFT code at 500 eV (PAW, Γ point, dipole correction) then relaxed it for up to 12 steps, towards 0.12 eV/Å. Atoms tagged 0 stayed where the potentials put them, and those tagged 2 moved as one body. The undoped stacks' and crystalline oxides' values were calculated beforehand in our DFT code, with the same PAW files. A threshold shift is the vacuum step of a blank, which is the same stack with a layer of HfO₂, less this stack's. The learned potential is poor for open 4f shells, so it melted Lu in place of Tm, and only the DFT relaxation tells the two apart. There Tm is trivalent, with its 4f electrons held in the core, so their levels are left out of the gap.", "check_against_measurements": "This method missed its check: for six elements, differences between mean shifts were 0.32 V off, where 0.25 was allowed and predicting no change gives 0.44. That supports a large change's direction, and not its size. The other quantities are unchecked. No measured shift was compared for Tm.", "limits": "There is no silicon channel, gate metal or fixed charge, and the layer was put at the interface by hand. The potentials have no explicit long-range electrostatics. PET-MAD's energies favour large dipoles more than r²SCAN's do, so it probably exaggerates differences between layers. The slab's free faces can set its gap. The melt's height is fixed by an assumed volume for each oxide, which the added thickness mostly repeats.", "note": "This is one small glass. Its step scatters from glass to glass by 0.6 to 1.2 V, depending on the layer, so only the mean of many is a prediction. A state's shares are as our DFT code divides it among the atoms, and another division would give other shares.", "caution": "Some of these results are doubtful; see the notes after them.", "zero_of_the_shifts": "The blank only adds HfO₂ to HfO₂, which should shift nothing, yet its vacuum step lies 0.26 ± 0.05 V from that of the stack with no layer, for an unknown cause. So the zero of these shifts is unsure by about that much, and those from the blank were mostly more negative than the measured ones.", "threshold_shift_of_all_cells_V": {"mean": -0.441, "standard_error": 0.075, "cells": 128, "mean_from_the_stack_with_no_layer": -0.177}, "r2SCAN": {"vacuum_step_hafnia_less_silica_eV": -0.318, "slab_gap_eV": 4.162, "highest_filled_state_shares": {"Si": 0.0, "O": 0.95, "Hf": 0.04, "Tm": 0.0, "La": 0.01}, "lowest_empty_state_shares": {"Si": 0.01, "O": 0.4, "Hf": 0.57, "Tm": 0.01, "La": 0.01}, "threshold_shift_V": -1.765, "largest_force_left_eV_per_angstrom": 0.09, "dopants": {"La": {"effective_coordination_number": 6.21, "oxygen_bond_angstrom": 2.483, "share_of_its_oxygens_on_Si": 0.4, "share_of_its_oxygens_on_Hf": 0.72}, "Tm": {"effective_coordination_number": 4.5, "oxygen_bond_angstrom": 2.203, "share_of_its_oxygens_on_Si": 0.53, "share_of_its_oxygens_on_Hf": 0.47}}, "Si_O_Si_bridges": 40, "oxygens_on_one_Si": 15, "O_O_bonds": 0}, "structure_from_the_learned_potentials": {"cell_angstrom": [10.5, 10.5, 29.0], "elements": "Si Si Si O O Si O Si O O O O O Si O Si O Si O O O Si O O Si O O O O O Si Si Si O Si Si O Si O O O O Si O Si O O O O O Si Si O O O Si Si O O O Si O O Si O O O O O O O O Hf O O O Hf O O O O O O O O O O O Hf Hf O O O O Hf O Hf Hf Hf Hf Hf O O O O Hf O Hf O Hf Hf O O O O Hf O O Hf O Hf Hf Hf O O Hf Hf O Hf Hf O O O O Hf O O O O O O O O O O Tm O O O O O Tm O La Tm O La O O Tm La La O O", "tags": "10000010011110101010001000001111110011000001101000111111111011110110100012221221221222211111122111212121121212221121112221122111221221211122122111111111111111111111", "positions_angstrom": [[3.955, 7.729, 11.176], [4.351, 6.326, 8.629], [2.448, 8.462, 7.78], [2.838, 4.144, 5.94], [7.627, 9.33, 5.082], [5.653, 1.527, 7.53], [5.194, 0.682, 8.821], [7.677, 0.293, 5.777], [6.146, 0.677, 6.21], [2.072, 1.55, 20.169], [4.508, 9.044, 10.384], [3.829, 6.447, 10.146], [4.732, 7.109, 12.446], [7.079, 5.138, 5.882], [7.915, 9.908, 11.167], [1.261, 4.443, 6.19], [1.543, 3.786, 10.374], [0.442, 7.311, 6.131], [2.424, 8.088, 11.71], [1.574, 8.473, 6.397], [0.241, 3.421, 5.389], [9.214, 2.897, 5.705], [8.234, 7.949, 12.969], [8.537, 1.519, 5.046], [8.112, 7.9, 5.712], [5.745, 7.101, 8.471], [7.882, 7.853, 7.333], [10.353, 6.924, 7.582], [3.322, 3.332, 13.157], [1.142, 9.895, 13.503], [0.062, 7.588, 9.049], [9.244, 10.118, 10.288], [9.046, 5.417, 10.518], [0.076, 6.157, 9.972], [7.291, 6.694, 8.322], [4.309, 4.074, 6.619], [3.657, 9.924, 13.034], [7.893, 9.476, 12.757], [3.362, 9.729, 8.128], [4.557, 2.524, 6.931], [8.149, 4.062, 5.321], [8.451, 0.153, 7.194], [8.473, 1.536, 8.063], [9.503, 8.7, 9.505], [3.988, 10.354, 9.52], [7.405, 5.312, 7.474], [1.484, 8.302, 9.078], [3.285, 7.091, 7.694], [7.002, 2.208, 8.133], [9.685, 7.836, 5.278], [5.007, 10.387, 13.797], [1.673, 3.127, 16.493], [7.956, 6.374, 9.78], [5.588, 4.336, 13.109], [0.43, 1.929, 12.852], [10.488, 0.35, 12.817], [2.4, 8.876, 13.139], [9.105, 0.993, 9.444], [8.36, 1.983, 16.455], [4.376, 4.826, 8.053], [4.847, 3.058, 13.752], [9.471, 4.088, 9.65], [1.945, 1.707, 15.813], [0.542, 4.422, 9.344], [0.984, 4.418, 7.81], [3.09, 0.837, 10.406], [2.5, 7.79, 14.299], [9.368, 2.627, 7.303], [0.024, 10.393, 11.249], [7.318, 6.586, 5.148], [1.026, 5.926, 5.552], [5.529, 4.662, 5.693], [1.198, 10.184, 19.774], [3.758, 6.438, 22.132], [6.245, 1.192, 23.891], [3.758, 9.938, 22.133], [4.276, 9.75, 19.547], [6.287, 6.438, 21.934], [1.04, 6.434, 21.955], [5.17, 4.54, 20.22], [6.244, 4.69, 23.888], [3.445, 1.184, 23.951], [4.708, 1.164, 20.265], [8.685, 8.186, 23.954], [0.999, 4.685, 23.911], [6.245, 8.195, 23.884], [9.014, 2.931, 22.139], [5.176, 1.477, 13.474], [8.338, 8.133, 16.868], [1.872, 6.59, 20.093], [0.891, 6.34, 18.464], [7.149, 1.356, 18.926], [7.778, 5.249, 19.895], [6.287, 9.945, 21.93], [2.296, 6.435, 23.534], [8.484, 4.633, 14.784], [9.398, 6.358, 19.298], [0.522, 3.021, 19.796], [10.132, 1.183, 22.434], [8.936, 1.02, 18.152], [7.538, 9.936, 23.519], [6.752, 4.086, 17.462], [1.041, 9.936, 21.953], [2.735, 10.36, 18.409], [2.462, 4.57, 20.08], [2.296, 2.934, 23.534], [6.818, 7.62, 15.744], [10.129, 4.683, 22.437], [4.652, 6.051, 15.303], [7.537, 6.436, 23.521], [2.296, 9.935, 23.535], [9.014, 9.934, 22.137], [10.416, 7.942, 20.274], [2.565, 8.504, 20.068], [6.289, 2.934, 21.931], [3.544, 2.895, 19.737], [10.325, 4.842, 20.388], [10.178, 8.273, 16.089], [7.537, 2.932, 23.52], [3.445, 8.185, 23.95], [4.876, 4.688, 22.415], [8.634, 3.985, 16.686], [6.167, 6.472, 19.65], [1.042, 2.93, 21.952], [3.76, 2.937, 22.135], [4.805, 4.537, 16.801], [4.774, 7.926, 16.471], [9.027, 0.008, 13.432], [4.875, 8.189, 22.413], [4.877, 1.188, 22.414], [5.115, 8.053, 20.333], [1.001, 8.187, 23.911], [8.683, 4.682, 23.952], [7.948, 10.029, 17.136], [10.13, 8.186, 22.436], [9.129, 5.966, 17.298], [10.077, 1.172, 20.224], [5.26, 9.36, 17.892], [1.001, 1.187, 23.911], [8.687, 1.182, 23.953], [1.271, 5.338, 13.828], [9.015, 6.435, 22.142], [3.444, 4.687, 23.949], [7.756, 7.589, 18.83], [5.136, 3.123, 15.364], [3.398, 5.711, 13.585], [6.402, 9.772, 13.296], [4.467, 2.873, 18.012], [8.934, 5.138, 12.06], [5.086, 6.362, 17.91], [2.856, 7.951, 16.85], [10.219, 4.031, 13.679], [0.099, 10.272, 18.099], [1.639, 9.953, 16.307], [6.973, 3.296, 19.766], [4.803, 9.942, 15.354], [6.973, 6.184, 13.69], [9.309, 3.103, 18.595], [1.573, 2.963, 18.119], [2.266, 2.285, 11.628], [1.06, 6.417, 16.084], [5.999, 1.112, 16.862], [0.231, 3.777, 15.942], [2.758, 4.366, 16.314]]}, "structure_after_r2SCAN": {"cell_angstrom": [10.5, 10.5, 29.0], "elements": "Si Si Si O O Si O Si O O O O O Si O Si O Si O O O Si O O Si O O O O O Si Si Si O Si Si O Si O O O O Si O Si O O O O O Si Si O O O Si Si O O O Si O O Si O O O O O O O O Hf O O O Hf O O O O O O O O O O O Hf Hf O O O O Hf O Hf Hf Hf Hf Hf O O O O Hf O Hf O Hf Hf O O O O Hf O O Hf O Hf Hf Hf O O Hf Hf O Hf Hf O O O O Hf O O O O O O O O O O Tm O O O O O Tm O La Tm O La O O Tm La La O O", "tags": "10000010011110101010001000001111110011000001101000111111111011110110100012221221221222211111122111212121121212221121112221122111221221211122122111111111111111111111", "positions_angstrom": [[3.944, 7.781, 11.168], [4.351, 6.326, 8.629], [2.448, 8.462, 7.78], [2.838, 4.144, 5.94], [7.627, 9.33, 5.082], [5.653, 1.527, 7.53], [5.204, 0.681, 8.813], [7.677, 0.293, 5.777], [6.146, 0.677, 6.21], [1.986, 1.924, 20.181], [4.555, 9.064, 10.362], [3.814, 6.488, 10.141], [4.691, 7.174, 12.449], [7.079, 5.138, 5.882], [7.899, 9.976, 11.105], [1.261, 4.443, 6.19], [1.524, 3.782, 10.376], [0.442, 7.311, 6.131], [2.44, 8.262, 11.672], [1.574, 8.473, 6.397], [0.241, 3.421, 5.389], [9.214, 2.897, 5.705], [8.246, 8.035, 12.891], [8.537, 1.519, 5.046], [8.112, 7.9, 5.712], [5.745, 7.101, 8.471], [7.882, 7.853, 7.333], [10.353, 6.924, 7.582], [3.349, 3.382, 13.151], [1.121, 9.992, 13.502], [0.066, 7.596, 9.05], [9.258, 10.142, 10.271], [9.054, 5.438, 10.516], [0.09, 6.166, 9.968], [7.291, 6.694, 8.322], [4.309, 4.074, 6.619], [3.625, 10.125, 13.057], [7.861, 9.553, 12.693], [3.362, 9.729, 8.128], [4.557, 2.524, 6.931], [8.149, 4.062, 5.321], [8.451, 0.153, 7.194], [8.473, 1.536, 8.063], [9.516, 8.72, 9.494], [3.998, 10.357, 9.514], [7.405, 5.312, 7.474], [1.49, 8.297, 9.075], [3.285, 7.091, 7.694], [7.002, 2.208, 8.133], [9.685, 7.836, 5.278], [5.03, 10.534, 13.772], [1.694, 3.47, 16.507], [7.974, 6.395, 9.767], [5.616, 4.456, 13.098], [0.402, 1.989, 12.852], [10.452, 0.417, 12.808], [2.408, 9.008, 13.127], [9.152, 1.016, 9.419], [8.336, 2.298, 16.444], [4.376, 4.826, 8.053], [4.879, 3.193, 13.752], [9.46, 4.113, 9.631], [1.938, 2.036, 15.848], [0.536, 4.433, 9.346], [0.984, 4.418, 7.81], [3.088, 0.845, 10.377], [2.508, 7.881, 14.241], [9.368, 2.627, 7.303], [0.018, 10.426, 11.251], [7.318, 6.586, 5.148], [1.026, 5.926, 5.552], [5.529, 4.662, 5.693], [1.142, 10.569, 19.792], [3.63, 6.811, 22.127], [6.117, 1.565, 23.886], [3.63, 10.311, 22.128], [4.224, 10.117, 19.55], [6.159, 6.812, 21.929], [0.912, 6.807, 21.95], [5.055, 4.924, 20.218], [6.116, 5.063, 23.883], [3.317, 1.558, 23.946], [4.626, 1.559, 20.262], [8.557, 8.559, 23.949], [0.871, 5.058, 23.906], [6.117, 8.568, 23.879], [8.886, 3.304, 22.134], [5.294, 1.622, 13.499], [8.321, 8.459, 16.863], [1.774, 6.959, 20.108], [0.826, 6.688, 18.453], [7.103, 1.691, 18.909], [7.679, 5.568, 19.876], [6.159, 10.318, 21.925], [2.168, 6.809, 23.529], [8.493, 4.897, 14.787], [9.312, 6.701, 19.29], [0.477, 3.408, 19.792], [10.004, 1.556, 22.429], [8.897, 1.355, 18.173], [7.41, 10.31, 23.514], [6.744, 4.403, 17.42], [0.913, 10.31, 21.948], [2.688, 10.727, 18.427], [2.344, 4.932, 20.128], [2.168, 3.307, 23.529], [6.827, 7.942, 15.733], [10.001, 5.056, 22.432], [4.749, 6.314, 15.286], [7.409, 6.809, 23.516], [2.168, 10.309, 23.53], [8.886, 10.307, 22.132], [10.305, 8.269, 20.264], [2.472, 8.872, 20.073], [6.161, 3.308, 21.926], [3.458, 3.271, 19.709], [10.224, 5.202, 20.381], [10.168, 8.612, 16.086], [7.409, 3.306, 23.515], [3.317, 8.559, 23.946], [4.748, 5.061, 22.41], [8.627, 4.306, 16.7], [6.089, 6.829, 19.67], [0.914, 3.303, 21.947], [3.632, 3.31, 22.13], [4.837, 4.844, 16.78], [4.78, 8.223, 16.485], [8.972, 0.097, 13.39], [4.747, 8.562, 22.408], [4.749, 1.561, 22.409], [5.006, 8.401, 20.325], [0.873, 8.56, 23.906], [8.555, 5.056, 23.947], [7.928, 10.354, 17.148], [10.002, 8.559, 22.431], [9.081, 6.314, 17.272], [9.999, 1.546, 20.22], [5.194, 9.693, 17.895], [0.873, 1.56, 23.906], [8.559, 1.555, 23.948], [1.237, 5.462, 13.782], [8.887, 6.808, 22.137], [3.316, 5.06, 23.944], [7.677, 7.922, 18.822], [5.088, 3.336, 15.369], [3.355, 5.804, 13.667], [6.346, 9.818, 13.189], [4.506, 3.235, 18.048], [8.948, 5.171, 12.05], [5.05, 6.661, 17.91], [2.849, 8.27, 16.777], [10.193, 4.159, 13.699], [0.065, 10.619, 18.112], [1.606, 10.272, 16.345], [6.813, 3.626, 19.754], [4.85, 10.139, 15.333], [6.915, 6.367, 13.732], [9.324, 3.439, 18.547], [1.659, 3.373, 18.149], [2.284, 2.285, 11.664], [0.979, 6.713, 16.068], [6.003, 1.412, 16.824], [0.231, 4.085, 15.994], [2.775, 4.696, 16.214]]}, "notes_on_the_results": {"known_limit": "Where our DFT code holds a lanthanide's 4f shell in the core, it uses pslibrary's PAW files with an added f projector. That projector was set by agreement with VASP, so a repeat in VASP isn't wholly independent. "}, "run_times": ["melt and quench of 2 cells with the learned potential PET-MAD, 64 runs (164 atoms): 2,121 to 5,505 s each on 4 vCPUs (AMD EPYC, Intel Xeon).", "r²SCAN relaxation in our DFT code, 128 runs (164 atoms): 119 to 1,366 s each on 16 vCPUs (AMD EPYC, Intel Xeon).", "HSE06 single point in our DFT code, 4 runs (164 atoms): 464 to 1,400 s each on 16 vCPUs (AMD EPYC, Intel Xeon)."]}